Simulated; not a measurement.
{"formula": "RbK2TlI4", "space_group": "P2/m", "property": "electric field gradients and quadrupole couplings", "method": {"name": "r²SCAN+rVV10", "program": "dft", "known_error": "In our tests on 74 crystals, 83 quadrupole couplings of various elements lay typically 10% from the measured ones, and within 25% four times in five, though small ones can be far off."}, "notes": ["The gradients are for atoms at rest. Vzz is the tensor's principal value of largest size. A coupling is the size of eQVzz/h, for the isotope's tabulated quadrupole moment Q (Stone, IAEA, INDC(NDS)-0833, 2021). A site's number counts its element's sites in the structure's order.", "Spin–orbit coupling is left out, which can move the gradients at and beside Tl and I. In our tests it moved some heavy elements' by next to nothing, and Bi's in Bi₂Se₃ by over half.", "We haven't compared a gradient at Tl with measurement, so the known error doesn't cover it.", "The remaining notes are on the crystal's structure and ground state.", "Without spin–orbit coupling, the gap in r²SCAN+rVV10 of a halide of Tl or Pb is typically about 10% too narrow.", "With spin–orbit coupling a gap in r²SCAN+rVV10 is usually too narrow, so it needn't be nearer the real one than the gap without."], "caution": "Some of these results are doubtful; see the notes after them.", "structure": {"cell": {"a": 8.643, "b": 4.989, "c": 8.683, "beta": 109.35}, "sites": [["Rb", "1a", 0, 0, 0], ["K", "1f", 0, 0.5, 0.5], ["K", "1g", 0.5, 0, 0.5], ["Tl", "1e", 0.5, 0.5, 0], ["I", "2m", 0.2539, 0, 0.7457], ["I", "2n", 0.2584, 0.5, 0.2582]], "relaxed_in": "r²SCAN+rVV10", "starting_structure": "a calculated one from the Alexandria database"}, "values": {"sites": {"Rb": {"Vzz_1e21_V_per_m2": -0.33, "asymmetry": 0.91, "isotope": "87Rb", "quadrupole_coupling_size_MHz": 1.07, "highest_NQR_line_MHz": 0.605}, "K1": {"Vzz_1e21_V_per_m2": -0.149, "asymmetry": 0.53, "isotope": "39K", "quadrupole_coupling_size_MHz": 0.218, "highest_NQR_line_MHz": 0.114}, "K2": {"Vzz_1e21_V_per_m2": -0.107, "asymmetry": 0.98, "isotope": "39K", "quadrupole_coupling_size_MHz": 0.156, "highest_NQR_line_MHz": 0.09}, "Tl": {"Vzz_1e21_V_per_m2": -0.87, "asymmetry": 0.53}, "I1": {"Vzz_1e21_V_per_m2": -5.46, "asymmetry": 0.15, "Vzz_axis": "along its bonds to K and Rb", "isotope": "127I", "quadrupole_coupling_size_MHz": 90.8, "highest_NQR_line_MHz": 27.1}, "I2": {"Vzz_1e21_V_per_m2": 5.54, "asymmetry": 0.0, "Vzz_axis": "along its bonds to K and Tl", "isotope": "127I", "quadrupole_coupling_size_MHz": 92.1, "highest_NQR_line_MHz": 27.6}}}, "ground_state": {"method": "r²SCAN+rVV10", "program": "dft", "energy_above_hull_meV_per_atom": 9, "magnetic_order": "none"}, "notes_on_the_results": {"notes": ["By Löwdin's projections, I1's p orbital along the axis of Vzz holds 1.91 electrons, and the two across it 1.84 each on average; I2's p orbital along the axis of Vzz holds 1.84 electrons, and the two across it 1.91 each on average. These counts move charge from anions to cations, so they compare only between sites with like neighbours, and to about 0.03 electron. In our tests an imbalance of under 0.2 electron followed the gradient poorly.", "Where the asymmetry is near 1, Vzz's sign and axis say little."]}, "run_times": {"this_property": ["r²SCAN+rVV10 single point with electric field gradients (8 atoms, 120 k-points): 47 s on 4 vCPUs (Intel Xeon).", "r²SCAN+rVV10 single point (8 atoms, 120 k-points): 64 s on 4 vCPUs (Intel Xeon).", "Together these used 7.4 vCPU-minutes."]}}